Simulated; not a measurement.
{"formula": "Zr2FePt3Si4", "space_group": "P-4m2", "property": "magnetocrystalline anisotropy and orbital moments", "method": {"name": "r²SCAN with spin–orbit coupling, in the projected form, by second variation, summed by tetrahedra", "program": "dft", "known_error": "On 20 ferromagnetic metals in our tests, given their measured structures and orders, it had the measured easy direction for 16 and the anisotropy constant within a factor of two for 10, but another order can reverse its sign. r²SCAN has no unique form for spins that can tilt. On 60 random magnets with small cells, in the DFT code but with smearing, older PAW data and coarser k-meshes, the spin–orbit part in its multicollinear form, which we trust less, differed from the projected form's by a median of 21%, and had the other sign for 6. In the projected form, second variation came within 10% of self-consistent runs for 56 of the 58 of those that had both."}, "notes": ["In the calculated order, spins are opposed in half of the Fe–Fe pairs at 3.82 Å and in all at 5.41 Å. The real crystal's pattern can be another.", "The anisotropy is for 0 K, and includes the dipolar energy. We haven't tested the orbital moments against measurements.", "An element's sites are numbered as they come in the structure.", "The remaining notes are on the crystal's structure and ground state.", "r²SCAN puts the magnetic metals Cr, Fe and Co too low in energy beside many of their compounds, so one that has been made can seem unstable, most of all where that element is among its competing phases.", "r²SCAN can give a metal moments that are too large, or that the real one lacks, and can choose the wrong order."], "caution": "Some of these results are doubtful; see the notes after them.", "structure": {"cell": {"a": 3.825, "c": 10.665}, "sites": [["Zr", "2g", 0, 0.5, 0.2186], ["Fe", "1a", 0, 0, 0], ["Pt", "1b", 0.5, 0.5, 0], ["Pt", "2g", 0, 0.5, 0.6407], ["Si", "1c", 0.5, 0.5, 0.5], ["Si", "1d", 0, 0, 0.5], ["Si", "2g", 0, 0.5, 0.8635]], "relaxed_in": "r²SCAN", "starting_structure": "a calculated one from the Alexandria database"}, "values": {"anisotropy_constant_MJ_per_m3": 0.17, "anisotropy_energy_meV_per_magnetic_atom": 0.16, "easy_axis": "c", "hard_axis": "b", "direction_is_clear_of_the_k_point_error": true, "orbital_moments_μB": {"spins along c": {"Fe": 0.035, "Pt1": 0.009, "Pt2": 0.001}, "spins along a": {"Fe": 0.041, "Pt1": 0.006, "Pt2": 0.003}}}, "ground_state": {"method": "r²SCAN", "program": "dft", "energy_above_hull_meV_per_atom": 38, "magnetic_order": "ferrimagnetic", "kind_of_order_is_decided_in_this_method": false}, "notes_on_the_results": {"notes": ["Spin–orbit coupling is added to the collinear state by second variation. In r²SCAN the spin moments within atomic spheres are Zr ±0.04 and 0.00; Fe 2.10 and −0.87 μB.", "The easiest direction is c. Spins along a cost 0.164 meV per magnetic atom more, and along b, the hardest, 0.184. The barrier between the first two is K = 0.169 MJ/m³, to within about 0.042 from the k-points and how they are summed. The order has less symmetry than the crystal, and these directions are for one of its domains.", "In meV per magnetic atom, the energy along a less that along c is made of +0.148 from spin–orbit coupling in second variation with smearing, +0.023 from removing the smearing and −0.007 from the dipolar fields between the atoms (without a sample's shape). Half the change in each element's spin–orbit energy is Zr −0.088, Fe −0.225, Pt +0.426, Si −0.008. That splits what two elements cause together equally between them, and would add up to the first part if second order were exact.", "Orbital moments are means over a site's atoms, projected on orthogonalised (Löwdin) atomic orbitals, in second variation, and positive where parallel to the atom's spin.", "The elements' parts nearly cancel, so second variation may be far off a self-consistent result.", "The dipolar part is summed over the spin density of the run without spin–orbit coupling. It leaves out each atom's field on itself, taking an atom to be all the points that lie nearest to it. With touching spheres as the atoms, it would be −0.009 meV per magnetic atom, in place of −0.007.", "In its projected form, r²SCAN sees the spin density only along the direction that is being tested, so a tilt of the spins away from that direction has no exchange field.", "By the DFT code's own check, second variation's spin–orbit part may be off even in sign, through terms of higher order in the coupling or too coarse a k-mesh.", "The finest k-mesh has 4,050 points. The directions' energies are summed on it by tetrahedra, which have no smearing but converge more slowly with the k-mesh. The density, the spin and orbital moments and the elements' shares have a Gaussian smearing of 0.1 eV. The PAW data and the cutoff, of 627 eV, are the defaults of the DFT code.", "The remaining notes are on the crystal's structure and ground state.", "In its magnetic order, a distortion shifts atoms by up to 0.05 Å, which is averaged out in the structure that is given."]}, "run_times": {"this_property": ["r²SCAN single point (20 atoms, 150 k-points, spin-polarised): 49 s on 8 vCPUs (Intel Xeon).", "NumPy and SciPy, dipolar sum over the spin density: 9 s on 8 vCPUs (Intel Xeon).", "r²SCAN single point with force-theorem magnetic anisotropy, continued from the converged state, 2 runs (20 atoms, 150 k-points, spin-polarised): 8.9 min (1,200-point k-mesh for the non-self-consistent bands) and 16 min (4,050-point k-mesh for the non-self-consistent bands) on 8 vCPUs (Intel Xeon).", "Together these used 3.4 vCPU-hours."]}}